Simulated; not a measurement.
{"formula": "FeCu", "space_group": "Cmme", "property": "altermagnetism and spin splitting", "method": {"name": "r²SCAN", "program": "dft", "known_error": "Its classing of a given order agreed with a second analysis for all 137 antiferromagnets in our tests, so it is as sure as the calculated order and structure."}, "notes": ["The remaining notes are on the crystal's structure and ground state.", "r²SCAN puts the magnetic metals Cr, Fe and Co too low in energy beside many of their compounds, so one that has been made can seem unstable, most of all where that element is among its competing phases.", "r²SCAN can give a metal moments that are too large, or that the real one lacks, and can choose the wrong order."], "structure": {"cell": {"a": 3.242, "b": 3.749, "c": 7.723}, "sites": [["Fe", "4g", 0, 0.25, 0.1257], ["Cu", "4g", 0, 0.25, 0.6225]], "relaxed_in": "r²SCAN", "starting_structure": "a calculated one from the Alexandria database"}, "values": {"is_altermagnet": false, "largest_spin_moment_within_a_sphere_μB": 2.89}, "measured": ["Measured on Fe0.5Cu0.5 (alloy, Fm-3m): ordered moment 2.35 μB (for Fe, low-temperature saturation magnetization)."], "ground_state": {"method": "r²SCAN", "program": "dft", "energy_above_hull_meV_per_atom": 65, "magnetic_order": "antiferromagnetic"}, "notes_on_the_results": {"notes": ["In the calculated order, spins are parallel out to 5.95 Å, and opposed in all of the Fe–Fe pairs at 6.00 Å and in all at 6.08 Å. The real crystal's pattern can be another.", "It isn't an altermagnet, since a translation takes one spin's atoms to the other's, which makes the two spins' bands the same at every k-point. None of the orders that were searched is one."]}}